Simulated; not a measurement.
{"formula": "Mo0.25Ge0.75O2", "space_group": "P4_2/mnm", "property": "random alloy", "of": {"alloy": "Mo1-xGexO2", "x": 0.75}, "method": {"name": "r²SCAN+U (U = 2.7 eV on Mo) on a special quasirandom cell of 60 atoms, at 0 K and without the entropy of mixing; the gap is HSE06's without spin–orbit coupling, from that cell's highest filled level to its lowest empty one", "program": "The DFT code, and icet 4.0 for the arrangement", "known_error": "In our one test on a magnet of a 4d or 5d metal HSE06's gap was about 2 eV wider than the measured one, and in 44 magnetic insulators of 3d metals it missed by 0.7 eV on average."}, "notes": ["The gap is that of one small arrangement, whose outermost levels may lie on a few atoms, so it can differ in a larger cell.", "HSE06 can hold up the moments of an open d shell, and open a false gap in a compound that is really a metal, or make a real gap far too wide.", "r²SCAN+U can choose the wrong magnetic order for an end member, or give one to a crystal that really has none.", "The distances are means over each shared site's 6 nearest atoms.", "The formation energy is relative to diamond Ge, Mo's fitted energy and O₂'s fitted energy."], "caution": "Some of these results are doubtful; see the notes after them.", "values": {"band_gap_eV": 1.52, "mixing_energy_meV_per_atom": 33.0, "interaction_parameter_eV_per_shared_site": 0.528, "formation_energy_eV_per_atom": -1.918, "net_spin_moment_μB_per_atom": 0.17, "mean_sizes_of_spin_moments_in_atomic_spheres_μB": {"Mo": 1.11}, "density_g_per_cm3": 6.19, "volume_Å3_per_atom": 9.88, "volume_above_vegards_law_percent": 0.4, "mean_nearest_neighbour_distances_Å": {"Mo–O": 2.01, "Ge–O": 1.9}}, "structure": {"cell": {"a": 4.471, "c": 2.964}, "sites": [[{"Mo": 0.25, "Ge": 0.75}, "2a", 0, 0, 0], ["O", "4f", 0.3048, 0.3048, 0]], "relaxed_in": "r²SCAN+U", "starting_structure": "one between the relaxed MoO2 and GeO2, both begun in the structure of MoO2, which is a calculated one from the Materials Project"}, "ground_state": {"method": "r²SCAN+U", "program": "dft", "energy_above_hull_meV_per_atom": 33}, "notes_on_the_results": {"notes": ["Those differ slightly, which adds to the error of any difference between the runs, and can by itself fail a check.", "The cell's spins were started in the ferromagnetic order that was found for MoO2, with its ions' orbitals filled as in the end members. No other start was tried, so a lower state may exist, and a real alloy's spins may be disordered. The mixing energy is taken from each end member's own lowest state, which for GeO2 has no moments.", "The structure is the supercell's average, in MoO2's symmetry, and the atoms lie up to 0.15 Å from its sites. A learned potential took the relaxation's first steps, and DFT finished it."]}, "run_times": {"this_property": ["r²SCAN+U single point, 32 runs: from 3 s (6 atoms, 72 k-points, spin-polarised, light settings) to 52 s (24 atoms, 324 k-points, spin-polarised) on 4 vCPUs, summing to 6.0 min.", "r²SCAN+U single point, 4 runs (spin-polarised): from 5 s (6 atoms, 1,296 k-points) to 19 s (24 atoms, 324 k-points) on 16 vCPUs (AMD EPYC), summing to 38 s.", "r²SCAN+U search for the lowest filling of the orbitals, 3 runs (6 atoms, 54 k-points, spin-polarised, light settings): 5 s to 1.7 min each on 4 vCPUs (Intel Xeon), summing to 2.0 min.", "r²SCAN+U relaxation, 3 runs (6 atoms, spin-polarised): from 12 s (512 k-points, 3 steps) to 19 s (192 k-points, 5 steps) on 4 vCPUs, summing to 50 s.", "r²SCAN+U relaxation, 4 runs (spin-polarised): from 8 s (12 atoms, 175 k-points, 7 steps) to 18 s (24 atoms, 128 k-points, 7 steps) on 16 vCPUs (AMD EPYC), summing to 48 s.", "r²SCAN+U single point with band energies, 2 runs (6 atoms, 1,296 k-points, spin-polarised): 13 s (bands at 15 k-points) and 33 s (bands at 282 k-points) on 4 vCPUs.", "The learned potential PET-MAD, first guess at the structure, which DFT may not use (6 atoms): 11 s on 4 vCPUs (Intel Xeon).", "r²SCAN single point, 3 runs (6 atoms): from 4 s (648 k-points) to 8 s (180 k-points, spin-polarised) on 4 vCPUs, summing to 20 s.", "r²SCAN relaxation, 3 runs (6 atoms): from 6 s (175 k-points, 2 steps) to 10 s (175 k-points, 7 steps) on 4 vCPUs (Intel Xeon), summing to 24 s.", "r²SCAN single point with band energies, 2 runs (6 atoms, 648 k-points): 7 s (bands at 3 k-points) and 9 s (bands at 118 k-points) on 4 vCPUs (Intel Xeon).", "The learned potential PET-OMat, relaxations of the shaken end members, with the choice of their supercell (60 atoms): 18 s on 4 vCPUs (Intel Xeon).", "icet and the learned potential PET-OMat, search for a special quasirandom structure, and its relaxation to start DFT from (60 atoms): 28 s on 4 vCPUs (Intel Xeon).", "r²SCAN+U relaxation, unconverged, 2 runs (60 atoms, 80 k-points, spin-polarised, 6 steps): 10 min each on 16 vCPUs (AMD EPYC).", "r²SCAN+U relaxation (60 atoms, 80 k-points, spin-polarised, 5 steps): 3.9 min on 16 vCPUs (AMD EPYC).", "r²SCAN+U single point (60 atoms, 180 k-points, spin-polarised): 6.0 min on 16 vCPUs (AMD EPYC).", "r²SCAN+U single point with band energies, 2 runs (60 atoms, 180 k-points, spin-polarised): 8.5 min (bands at 45 k-points) and 14 min (bands at 97 k-points) on 16 vCPUs (AMD EPYC).", "HSE06 single point with band energies (60 atoms, 12 k-points, bands at 2 k-points, spin-polarised): 18 min on 32 vCPUs (AMD EPYC).", "PBEsol+U single point, 2 runs (60 atoms, 8 k-points, spin-polarised): 21 to 34 s each on 16 vCPUs.", "PBEsol+U search for the lowest filling of the orbitals (60 atoms, 8 k-points, spin-polarised, light settings): 6.6 min on 16 vCPUs (AMD EPYC).", "HSE06 single point with band energies (60 atoms, 12 k-points, bands at 2 k-points, spin-polarised): 2.8 min on 32 vCPUs (AMD EPYC).", "Together these used 28 vCPU-hours.", "Its runs, timed or not, include those on its pure end members."]}}